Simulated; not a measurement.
{"title": "Later ligand exchange, on hydroxylated wurtzite ZnO(0001), with 5.6 bridging OH per nm²: first InMe₃ binds at O–H and loses Me as CH₄; and in this step the grafted group loses Me as CH₄ to another O–H", "sort": "later ligand exchange", "process": "Steps of this sort occur in a precursor's half-cycle of atomic layer deposition. These molecules and this surface are one of many combinations that were calculated for comparison, and need not be a working process.", "equation": "O–H* + O–InMe₂* → (O)₂InMe* + CH₄", "notation": "A star marks what is bound to the surface. The atoms before a grafted atom count the surface's hydrogens that its ligands have taken, and it may be bonded to more. Me is methyl.", "surface": "hydroxylated wurtzite ZnO(0001), with 5.6 bridging OH per nm², carrying the product of O–H* + InMe₃ → O–InMe₂* + CH₄. Its In atom is bonded to one O and one OH of the face's own", "molecules": ["InMe₃, trimethylindium (TMIn)", "CH₄, methane"], "series": [{"series": "on several surfaces: first InMe₃ binds at X–H and loses Me as CH₄; and in this step the grafted group loses Me as CH₄ to another X–H", "what_changes": "the surface", "here": "hydroxylated wurtzite ZnO(0001), with 5.6 bridging OH per nm²"}, {"series": "on hydroxylated wurtzite ZnO(0001), with 5.6 bridging OH per nm²: first MMe₃ binds at O–H and loses Me as CH₄; and in this step the grafted group loses Me as CH₄ to another O–H", "what_changes": "the central atom M", "here": "In"}, {"series": "on hydroxylated wurtzite ZnO(0001), with 5.6 bridging OH per nm²: InMe₃ loses one Me after another, the first as it arrives from the gas", "what_changes": "the number of ligands already lost", "here": 1}], "method": {"slab": "The slab was cut from the bulk crystal, with 4 bilayers, of which the lowest 2 are held. It has one OH for every two top Zn, at places that were sought with the learned potential PET-MAD and ranked in r²SCAN+rVV10. Its back has H on half of the O, which fills its bands. The cell has r²SCAN+rVV10's own lattice constants. The slab is undoped, so the field of the crystal's spontaneous polarisation isn't screened by carriers. For this record DFT relaxed all but the 54 held atoms of the slab's 122 (InZn₄₈C₂H₁₇O₅₄), in a periodic cell of 11.17 by 11.17 Å at 120° (1.08 nm²) that is 27.5 Å high.", "dft": "Plane-wave PAW DFT in our DFT code, with a cutoff of 540 eV (around which the plane waves fade out), the Γ point alone, Gaussian smearing of 0.01 eV and a dipole correction. Each gas is one molecule in a box, at the same cutoff. Structures were converged on r²SCAN+rVV10's own forces, to 0.03 eV/Å unless a doubt says otherwise, by our optimiser, in which a learned potential only chooses the next point. Each energy is then a single point with a search for lower electronic states, magnetic ones included. The values in HSE06-D3(BJ), rev-vdW-DF2, RPBE and ωB97M-V are such single points on r²SCAN+rVV10's structures, and not those methods' own minima or saddles. RPBE has no dispersion term, so can put a state that dispersion binds, as it does a large adsorbed molecule, far too high.", "search": "Paths were searched with the potential PET-MAD (PET-MAD-S 1.6, learned from r²SCAN without spin), with D3(BJ) added. From 10 choices of reacting atoms it relaxed 315 poses with the bonds half made, tried to climb from 51 of them to saddles, and drove the bonds from 30 other starts, and found 70 paths, repeats included. The choices were of these sorts: at an OH bonded to one In and one Zn, with that group's own hydrogen; at an OH bonded to two Zn, with that group's own hydrogen; at an OH bonded to three Zn, with that group's own hydrogen; at an OH bonded to one In and one Zn, with the proton of a neighbour, an OH bonded to two Zn. A second learned potential made 163 further searches for saddles. The path that is given began as the second potential's proposal. 5 of the lowest paths were then tried in DFT. The record gives one that runs downhill from the gas if there is one, and otherwise the lowest, preferring those without side reactions. Each saddle has a negative curvature in DFT, and was followed down on both sides. A lower path, or another reaction altogether, may exist.", "zero_point_terms": "They are harmonic, from the vibrations of 16 atoms at and around the reacting bonds, with all the others held. Each is for r²SCAN+rVV10's own states, and needn't suit a method whose value is between others.", "warnings": "The optimiser's points go through the program's interface for dynamics, which can warn of a trajectory's energy whenever the search jumps to an unrelated structure. A real change of electronic state at a given structure shows against its single point, and is then listed as a doubt."}, "known_errors": ["This sort of step missed our check against measurements. Against 4 measured apparent activation energies, of silanes with silica's OH and of water with Al–CH₃, with zero-point terms added, r²SCAN+rVV10 was off by 0.27 eV on average (31% of their mean size), and too low in 2. On the same structures the error was 0.26 eV (30%) in HSE06-D3(BJ), 0.28 eV (33%) in rev-vdW-DF2, 0.48 eV (56%) in RPBE. Of 5 differences over 0.3 eV between those cases, r²SCAN+rVV10 had the right sign in 3, and was off by 0.45 eV (55%) on average. One reference was measured in supercritical CO₂, and one is our slope through two measured rates. No barrier of a metal precursor, or on a nitride, was checked. As a rough test of energies, one molecule's ligand exchanges in r²SCAN+rVV10 released this share of a whole cycle's measured heat, which includes the film's condensation: 72% for Al₂O₃.", "In 97 random steps of this kind, searched with one potential, a second search with twice the tries found a path more than 0.1 eV lower, or one with no barrier, in 16, where barriers averaged 0.9 eV. Three slower ones hadn't ended, and neither search can find a mechanism that wasn't among its routes.", "On our structures, mostly of non-metals, VASP's single points repeated 133 of r²SCAN+rVV10's barriers to 0.008 eV on average (1% of their mean size), and 159 reaction energies to 0.012 eV (1%). A finer k-mesh moved such values by under 0.01 eV on average (under 1%), and by 0.17 eV at most.", "Energies are electronic ones, extrapolated to no smearing, with no zero-point, thermal or entropy terms and no spin–orbit coupling. They hold for this slab and coverage, and the slab's size wasn't varied for this case."], "doubts": ["Some of these results are doubtful; see the notes after them."], "reacting_bonds": {"site_and_mechanism": "at an OH bonded to two Zn, with that group's own hydrogen", "bonds_to_form": ["H110–C115", "In114–O105"], "bonds_to_break": ["O105–H110", "In114–C115"]}, "outcome": "Three saddles were found on the path.", "values": [{"quantity": "barrier", "definition": "The energy of saddle 3 less that of intermediate 4. It's the path's largest rise from a minimum to a later saddle. In ωB97M-V, another of the path's saddles or minima gives a larger value, which is the one given.", "eV": {"r²SCAN+rVV10": 0.88, "HSE06-D3(BJ)": 1.04, "rev-vdW-DF2": 0.98, "RPBE": 1.18, "ωB97M-V": 1.08}, "agreement": "The slab's 4 methods with dispersion span 0.20 eV, or 23% of r²SCAN+rVV10's value.", "zero_point_term_to_add_eV": {"r²SCAN+rVV10": -0.15}}, {"quantity": "reverse barrier, out of an earlier well", "definition": "The energy of saddle 2 less that of intermediate 4. It's the largest such rise on the way back from the path's end. In RPBE and ωB97M-V, another of the path's saddles or minima gives a larger value, which is the one given. Intermediate 4 comes before the step's own change is complete, and from the path's end back to it the largest rise is only 0.72 eV in r²SCAN+rVV10.", "eV": {"r²SCAN+rVV10": 0.83, "HSE06-D3(BJ)": 0.8, "rev-vdW-DF2": 0.76, "RPBE": 0.86, "ωB97M-V": 0.85}, "agreement": "The slab's 4 methods with dispersion span 0.09 eV, or 11% of r²SCAN+rVV10's value.", "zero_point_term_to_add_eV": {"r²SCAN+rVV10": -0.03}}, {"quantity": "reaction energy", "definition": "The energy of the products apart less that of the surface before the step. It's negative where the step releases energy. The surface after was relaxed from this path's end, and may not be in its lowest form.", "eV": {"r²SCAN+rVV10": 0.38, "HSE06-D3(BJ)": 0.58, "rev-vdW-DF2": 0.37, "RPBE": 0.07, "ωB97M-V": 0.49}, "agreement": "The slab's 4 methods with dispersion agree on the sign, and span 0.21 eV, or 55% of r²SCAN+rVV10's value. RPBE, without dispersion, has the same sign as r²SCAN+rVV10.", "zero_point_term_to_add_eV": {"r²SCAN+rVV10": -0.04}}, {"quantity": "reaction energy before anything leaves", "definition": "The energy of the path's end less that of the surface before the step.", "eV": {"r²SCAN+rVV10": 0.12, "HSE06-D3(BJ)": 0.32, "rev-vdW-DF2": 0.2, "RPBE": 0.26, "ωB97M-V": 0.24}, "agreement": "The slab's 4 methods with dispersion agree on the sign, and span 0.20 eV, or 167% of r²SCAN+rVV10's value. RPBE, without dispersion, has the same sign as r²SCAN+rVV10.", "zero_point_term_to_add_eV": {"r²SCAN+rVV10": 0.0}}, {"quantity": "desorption energy of what leaves", "definition": "The energy of the products apart less that of the path's end. It includes the surface's relaxation afterwards, and no barrier to it was searched for.", "eV": {"r²SCAN+rVV10": 0.26, "HSE06-D3(BJ)": 0.25, "rev-vdW-DF2": 0.17, "RPBE": -0.19, "ωB97M-V": 0.26}, "agreement": "The slab's 4 methods with dispersion agree on the sign, and span 0.09 eV, or 35% of r²SCAN+rVV10's value. RPBE, without dispersion, has the opposite sign to r²SCAN+rVV10.", "zero_point_term_to_add_eV": {"r²SCAN+rVV10": -0.04}}], "rate_constants": {"about": "log₁₀ of rates in s⁻¹ over one saddle at one site, by harmonic transition-state theory. Each takes its method's energies, and r²SCAN+rVV10's quantum vibrations of the atoms that the zero-point terms cover, with those under 50 cm⁻¹ raised to that. The spread is that of the methods with dispersion. It isn't the whole error, since tunnelling, other paths, anharmonic motion and the other atoms' entropy are left out. None is given where a barrier is too low for the theory, or from a molecule that the method binds by under 3kT. They haven't been checked against measurements, and aren't rates of growth or etching.", "tables": [{"of": "From intermediate 4 over saddle 3. In ωB97M-V another saddle or minimum gives a larger rise, so there the step is probably slower.", "rates": [{"celsius": 100, "log10_per_second": {"r²SCAN+rVV10": 2.7, "HSE06-D3(BJ)": 0.6, "rev-vdW-DF2": 1.4, "RPBE": -1.4, "ωB97M-V": 0.5}, "spread_in_decades": 2.2}, {"celsius": 200, "log10_per_second": {"r²SCAN+rVV10": 4.9, "HSE06-D3(BJ)": 3.2, "rev-vdW-DF2": 3.8, "RPBE": 1.6, "ωB97M-V": 3.1}, "spread_in_decades": 1.8}, {"celsius": 300, "log10_per_second": {"r²SCAN+rVV10": 6.3, "HSE06-D3(BJ)": 4.9, "rev-vdW-DF2": 5.4, "RPBE": 3.6, "ωB97M-V": 4.8}, "spread_in_decades": 1.5}, {"celsius": 400, "log10_per_second": {"r²SCAN+rVV10": 7.3, "HSE06-D3(BJ)": 6.1, "rev-vdW-DF2": 6.5, "RPBE": 5.0, "ωB97M-V": 6.0}, "spread_in_decades": 1.3}]}, {"of": "Backwards from intermediate 4 over saddle 2. In RPBE another saddle or minimum gives a larger rise, so there the step is probably slower.", "rates": [{"celsius": 100, "log10_per_second": {"r²SCAN+rVV10": 2.0, "HSE06-D3(BJ)": 2.4, "rev-vdW-DF2": 2.8, "RPBE": null, "ωB97M-V": 1.8}, "spread_in_decades": 1.0}, {"celsius": 200, "log10_per_second": {"r²SCAN+rVV10": 4.3, "HSE06-D3(BJ)": 4.6, "rev-vdW-DF2": 4.9, "RPBE": null, "ωB97M-V": 4.2}, "spread_in_decades": 0.7}, {"celsius": 300, "log10_per_second": {"r²SCAN+rVV10": 5.8, "HSE06-D3(BJ)": 6.0, "rev-vdW-DF2": 6.3, "RPBE": null, "ωB97M-V": 5.7}, "spread_in_decades": 0.6}, {"celsius": 400, "log10_per_second": {"r²SCAN+rVV10": 6.8, "HSE06-D3(BJ)": 7.1, "rev-vdW-DF2": 7.3, "RPBE": null, "ωB97M-V": 6.7}, "spread_in_decades": 0.6}]}]}, "notes": ["Where two minima follow each other on the path, the saddle between them wasn't located. They can differ in conformation or in bonding.", "A separate search over sites and conformers found no product of this equation alone that lies more than 0.05 eV below this path's.", "The first search's path had its top at +1.01 eV from the surface before the step in r²SCAN+rVV10, and a saddle at which none of the step's bonds was clearly changing. So the search was repeated from another seed. This record gives the second path. The first's last energy is +0.38 eV."], "states": {"about": "All of these are r²SCAN+rVV10's, unless a key names another method. An atom's number is its place in the cell, and a bonded neighbour is any atom within about 1.3 times the sum of the covalent radii, which at a saddle can be a mere contact. Energies count from the surface before the step, with any arriving gas far away. An imaginary wavenumber is from DFT's curvature along a direction that the optimiser's model gave, so its size is a lower limit. Stiff vibrations are the harmonic ones above 1300 cm⁻¹, of the atoms around the reacting bonds alone. A slab's gap and edges are those of the whole thin slab at its k-points, surface states and underside included, so they aren't the material's own. Where a molecule has no bound empty level, its LUMO is a state of its box. The dipole is the whole cell's, and is positive where its positive end is on top.", "in_order": [{"state": "the surface before the step", "is": "a minimum", "energy_eV": 0.0, "lengths_Å": {"H110–C115": 4.9, "In114–O105": 4.75, "O105–H110": 0.96, "In114–C115": 2.17}, "bonded_neighbours_Å": {"O105": "H110 0.96, Zn94 2.06, Zn99 2.08", "H110": "O105 0.96", "In114": "O103 2.12, O106 2.18, C119 2.16, C115 2.17", "C115": "H116 1.09, H118 1.09, H117 1.09, In114 2.17"}, "bader_charges_e": {"O105": -1.24, "H110": 0.54, "In114": 1.48, "C115": -0.37}, "gap_eV": {"r²SCAN+rVV10": 1.59, "HSE06-D3(BJ)": 2.87}, "band_edges_from_the_vacuum_eV": {"r²SCAN+rVV10": {"highest_filled": -5.21, "lowest_empty": -3.62}, "HSE06-D3(BJ)": {"highest_filled": -6.01, "lowest_empty": -3.14}}, "dipole_e_Å": -0.24}, {"state": "the path's start", "is": "a minimum", "energy_eV": 0.0, "lengths_Å": {"H110–C115": 4.83, "In114–O105": 4.77, "O105–H110": 0.96, "In114–C115": 2.17}}, {"state": "saddle 1", "is": "a saddle", "energy_eV": 0.4, "lengths_Å": {"H110–C115": 5.51, "In114–O105": 4.86, "O105–H110": 0.96, "In114–C115": 2.17}, "angles_deg": {"O105–H110–C115": 64, "In114–C115–H110": 139, "H110–O105–In114": 74, "C115–In114–O105": 125}, "imaginary_wavenumber_per_cm": 108, "bonded_neighbours_Å": {"O105": "H110 0.96, Zn94 1.91", "H110": "O105 0.96", "In114": "O103 2.12, O106 2.19, C119 2.16, C115 2.17", "C115": "H117 1.09, H116 1.09, H118 1.09, In114 2.17"}, "bader_charges_e": {"O105": -1.23, "H110": 0.52, "In114": 1.47, "C115": -0.37}, "gap_eV": {"r²SCAN+rVV10": 1.61, "HSE06-D3(BJ)": 2.84}, "dipole_e_Å": -0.43, "other_bonds_since_the_reactants": "Zn99–O105 parted"}, {"state": "intermediate 1", "is": "a minimum", "energy_eV": 0.14, "lengths_Å": {"H110–C115": 5.02, "In114–O105": 3.95, "O105–H110": 0.96, "In114–C115": 2.18}, "other_bonds_since_the_reactants": "Zn99–O105 parted"}, {"state": "intermediate 2", "is": "a minimum", "energy_eV": 0.14, "lengths_Å": {"H110–C115": 4.99, "In114–O105": 3.95, "O105–H110": 0.96, "In114–C115": 2.18}, "other_bonds_since_the_reactants": "Zn99–O105 parted"}, {"state": "saddle 2", "is": "a saddle", "energy_eV": 0.79, "lengths_Å": {"H110–C115": 4.49, "In114–O105": 3.44, "O105–H110": 0.96, "In114–C115": 2.82}, "angles_deg": {"O105–H110–C115": 139, "In114–C115–H110": 157, "H110–O105–In114": 131, "C115–In114–O105": 142}, "imaginary_wavenumber_per_cm": 23, "bonded_neighbours_Å": {"O105": "H110 0.96, Zn94 1.91", "H110": "O105 0.96", "In114": "O103 1.96, O106 2.12, C119 2.14", "C115": "H116 1.10, H117 1.10, H118 1.10, Zn97 2.02"}, "bader_charges_e": {"O105": -1.25, "H110": 0.54, "In114": 1.58, "C115": -0.4}, "gap_eV": {"r²SCAN+rVV10": 1.55, "HSE06-D3(BJ)": 2.65}, "dipole_e_Å": -0.32, "other_bonds_since_the_reactants": "Zn97–C115 formed, and Zn95–O103, Zn97–O103 and Zn99–O105 parted"}, {"state": "intermediate 3", "is": "a minimum", "energy_eV": 0.21, "lengths_Å": {"H110–C115": 4.38, "In114–O105": 2.19, "O105–H110": 0.96, "In114–C115": 4.2}, "other_bonds_since_the_reactants": "Zn97–C115 formed, and Zn95–O103, Zn97–O103 and Zn99–O105 parted"}, {"state": "intermediate 4", "is": "a minimum", "energy_eV": -0.04, "lengths_Å": {"H110–C115": 2.28, "In114–O105": 2.12, "O105–H110": 0.97, "In114–C115": 4.49}, "bonded_neighbours_Å": {"O105": "H110 0.97, Zn102 1.98, In114 2.12", "H110": "O105 0.97", "In114": "O103 2.05, O105 2.12, O106 2.18, C119 2.15", "C115": "H118 1.09, H117 1.10, H116 1.10, Zn94 2.00"}, "bader_charges_e": {"O105": -1.26, "H110": 0.58, "In114": 1.63, "C115": -0.37}, "gap_eV": {"r²SCAN+rVV10": 1.62, "HSE06-D3(BJ)": 2.66}, "dipole_e_Å": -0.39, "other_bonds_since_the_reactants": "Zn94–C115, Zn96–O106 and Zn102–O105 formed, and Zn94–O105, Zn95–O103, Zn96–O104, Zn96–O108, Zn99–O105 and Zn102–O106 parted"}, {"state": "saddle 3", "is": "a saddle", "energy_eV": 0.84, "lengths_Å": {"H110–C115": 1.37, "In114–O105": 2.08, "O105–H110": 1.29, "In114–C115": 4.29}, "angles_deg": {"O105–H110–C115": 174, "In114–C115–H110": 25, "H110–O105–In114": 132, "C115–In114–O105": 29}, "imaginary_wavenumber_per_cm": 1190, "bonded_neighbours_Å": {"O105": "Zn102 2.04, Zn92 2.21, In114 2.08", "H110": "C115 1.37", "In114": "O103 2.05, O105 2.08, O106 2.18, C119 2.15", "C115": "H117 1.10, H118 1.10, H116 1.10, H110 1.37, Zn94 2.22"}, "bader_charges_e": {"O105": -1.27, "H110": 0.43, "In114": 1.62, "C115": -0.39}, "gap_eV": {"r²SCAN+rVV10": 1.6, "HSE06-D3(BJ)": 2.79}, "dipole_e_Å": -0.04, "other_bonds_since_the_reactants": "Zn92–O105, Zn94–C115, Zn96–O106 and Zn102–O105 formed, and Zn94–O105, Zn99–O105 and Zn102–O106 parted"}, {"state": "the path's end", "is": "a minimum", "energy_eV": 0.12, "lengths_Å": {"H110–C115": 1.09, "In114–O105": 2.08, "O105–H110": 2.49, "In114–C115": 4.67}, "bonded_neighbours_Å": {"O105": "Zn94 2.05, Zn92 2.17, Zn102 2.17, In114 2.08", "H110": "C115 1.09", "In114": "O103 2.07, O105 2.08, O106 2.18, C119 2.15", "C115": "H117 1.09, H118 1.09, H110 1.09, H116 1.09"}, "bader_charges_e": {"O105": -1.3, "H110": 0.04, "In114": 1.62, "C115": -0.03}, "gap_eV": {"r²SCAN+rVV10": 1.58, "HSE06-D3(BJ)": 2.85}, "dipole_e_Å": -0.03, "other_bonds_since_the_reactants": "Zn92–O105 and Zn102–O105 formed, and Zn99–O105 parted"}, {"state": "the surface after the step", "is": "a minimum", "lengths_Å": {"In114–O105": 2.08}, "stiff_vibrations_per_cm": [1457, 1459, 3045, 3139, 3142, 3781], "bonded_neighbours_Å": {"O105": "Zn94 2.03, Zn92 2.16, Zn102 2.20, In114 2.08", "In114": "O103 2.07, O105 2.08, O106 2.18, C119 2.15"}, "bader_charges_e": {"O105": -1.3, "In114": 1.62}, "gap_eV": {"r²SCAN+rVV10": 1.57, "HSE06-D3(BJ)": 2.83}, "band_edges_from_the_vacuum_eV": {"r²SCAN+rVV10": {"highest_filled": -4.87, "lowest_empty": -3.3}, "HSE06-D3(BJ)": {"highest_filled": -5.66, "lowest_empty": -2.83}}, "dipole_e_Å": -0.05, "other_bonds_since_the_reactants": "Zn92–O105 and Zn102–O105 formed, and Zn99–O105 parted"}, {"state": "the leaving gas", "is": "a molecule of CH₄", "lengths_Å": {"H110–C115": 1.09}, "bonded_neighbours_Å": {"H110": "C115 1.09", "C115": "H116 1.09, H117 1.09, H118 1.09, H110 1.09"}, "bader_charges_e": {"H110": -0.01, "C115": 0.02}, "homo_lumo_gap_eV": {"r²SCAN+rVV10": 9.74, "HSE06-D3(BJ)": 10.18}}]}, "structures": {"about": "Positions in Å of the reacting groups and the atoms that hold them, with the vacuum along +z. The slab is periodic in its plane, so two bonded atoms may be printed a cell apart. The minima and saddles are r²SCAN+rVV10's.", "the path's start": "Zn92 0.74 8.18 15.43; Zn94 0.69 4.73 15.45; Zn97 -1.78 9.58 15.34; Zn99 -1.87 3.31 15.40; Zn102 -2.00 6.45 15.35; O103 -0.22 9.49 16.65; O105 -0.52 3.87 16.87; O106 -1.46 6.60 17.23; H110 -0.21 3.26 17.55; In114 -0.91 8.39 18.33; C115 2.71 -0.43 18.67; H116 2.65 0.56 18.22; H117 2.45 -0.34 19.73; H118 1.98 -1.09 18.19; C119 0.84 7.76 19.42", "saddle 1": "Zn92 0.75 8.19 15.44; Zn94 0.82 4.73 15.55; Zn97 -1.79 9.57 15.35; Zn99 -2.01 3.24 14.99; Zn102 -1.94 6.41 15.43; O103 -0.21 9.51 16.64; O105 0.47 3.92 17.24; O106 -1.26 6.58 17.27; H110 -0.45 3.87 17.51; In114 -0.89 8.45 18.35; C115 2.65 -0.56 18.57; H116 2.50 0.43 18.12; H117 2.33 -0.51 19.61; H118 2.01 -1.28 18.05; C119 0.87 7.98 19.51", "saddle 2": "Zn92 0.90 8.12 15.51; Zn94 0.89 4.78 15.55; Zn97 -1.95 9.56 15.66; Zn99 -1.96 3.30 14.96; Zn102 -1.94 6.46 15.44; O103 0.82 8.80 17.26; O105 0.57 4.91 17.43; O106 -1.59 6.41 17.36; H110 0.80 4.14 17.95; In114 -0.61 8.01 18.35; C115 3.16 0.34 17.57; H116 3.96 0.74 18.21; H117 2.58 -0.38 18.14; H118 2.48 1.20 17.44; C119 -1.25 7.99 20.39", "saddle 3": "Zn92 0.64 8.09 15.55; Zn94 0.87 4.86 15.48; Zn97 -1.86 9.63 15.27; Zn99 -2.04 3.25 14.96; Zn102 -1.89 6.45 15.47; O103 -0.42 9.63 16.71; O105 -0.46 6.73 16.90; O106 -3.22 7.98 17.27; H110 0.21 5.68 17.21; In114 -1.21 8.30 18.05; C115 0.91 4.59 17.68; H116 2.00 4.49 17.63; H117 0.71 4.95 18.70; H118 0.47 3.59 17.63; C119 -1.21 8.40 20.20", "the path's end": "Zn92 0.72 8.05 15.48; Zn94 0.77 5.06 15.52; Zn97 -1.84 9.57 15.37; Zn99 -2.05 3.21 14.94; Zn102 -1.89 6.45 15.48; O103 -0.35 9.52 16.74; O105 -0.10 6.48 16.72; O106 -2.81 7.62 17.13; H110 1.61 5.33 18.12; In114 -0.84 7.95 18.00; C115 2.41 4.60 18.26; H116 3.24 4.83 17.60; H117 2.76 4.62 19.29; H118 2.03 3.60 18.03; C119 -0.74 7.88 20.14"}, "notes_on_the_results": {"doubts": ["The step draws O103 and O105, which are to hold In114, from 5.6 to 3.1 Å apart. Its energies include any strain of that, and may be far lower at a closer pair."]}, "run_times": ["search for the lowest product with the learned potential PET-MAD and D3(BJ), 2 runs (122 to 127 atoms): 432 to 474 s each on 16 vCPUs (AMD EPYC).", "first guesses at the step's saddles with the learned potential PET-MAD and D3(BJ), 3 runs (122 to 127 atoms): 508 to 927 s each on 16 vCPUs (AMD EPYC).", "relaxations with a learned potential, and not DFT, 2 runs (117 to 122 atoms): 11 to 52 s each on one shared H100.", "checks of the proposed structures with the learned potential PET-MAD and D3(BJ), 4 runs (122 to 127 atoms): 38 to 224 s each on 8 vCPUs (AMD EPYC, Intel Xeon).", "r²SCAN+rVV10 relaxation in our DFT code, with the learned potential PET-MAD choosing the steps, 12 runs (114 to 122 atoms): 33 to 123 s each on 16 vCPUs (AMD EPYC, Intel Xeon).", "r²SCAN+rVV10 single point in our DFT code, with a search for lower electronic states, 29 runs (114 to 122 atoms): 41 to 161 s each on 16 vCPUs (AMD EPYC, AMD EPYC 9755, Intel Xeon).", "r²SCAN+rVV10 relaxation of a molecule in our DFT code, with the learned potential PET-MAD choosing the steps, 5 runs (5 to 13 atoms): 16 to 33 s each on 8 vCPUs (AMD EPYC, Intel Xeon).", "r²SCAN+rVV10 single point of a molecule in our DFT code, with a search for lower electronic states, 5 runs (5 to 13 atoms): 15 to 58 s each on 8 vCPUs (AMD EPYC, Intel Xeon).", "search for the step's paths with the learned potential PET-MAD and D3(BJ), 2 runs (122 atoms): 5,040 to 6,973 s each on 16 vCPUs (AMD EPYC, Intel Xeon).", "searches for saddles and their ends with a learned potential, and not DFT, 6 runs (122 atoms): 21 to 252 s each on one shared H100.", "turning groups about their bonds, with no energies, 2 runs: 2 to 3 s each on 4 vCPUs (AMD EPYC).", "r²SCAN+rVV10 search for saddles and their ends in our DFT code, with the learned potential PET-MAD choosing the steps, 2 runs (122 atoms): 2,290 to 3,137 s each on 16 vCPUs (AMD EPYC).", "rev-vdW-DF2 single point of a molecule in our DFT code, with a search for lower electronic states, 2 runs (5 atoms): 13 to 39 s each on 8 vCPUs (AMD EPYC, Intel Xeon).", "RPBE single point of a molecule in our DFT code, with a search for lower electronic states, 2 runs (5 atoms): 7 to 8 s each on 8 vCPUs (AMD EPYC).", "HSE06-D3(BJ) single point of a molecule in our DFT code, with a search for lower electronic states, 2 runs (5 atoms): 13 to 42 s each on 8 vCPUs (AMD EPYC, Intel Xeon).", "ωB97M-V single point of a molecule in our DFT code, with a search for lower electronic states, 2 runs (5 atoms): 31 to 45 s each on 8 vCPUs (AMD EPYC, AMD EPYC 9755).", "rev-vdW-DF2 single point in our DFT code, with a search for lower electronic states (122 atoms): 37 s on 16 vCPUs (AMD EPYC).", "RPBE single point in our DFT code, with a search for lower electronic states (122 atoms): 86 s on 16 vCPUs (AMD EPYC).", "HSE06-D3(BJ) single point in our DFT code, with a search for lower electronic states (122 atoms): 187 s on 16 vCPUs (AMD EPYC).", "ωB97M-V single point in our DFT code, with a search for lower electronic states (122 atoms): 671 s on 16 vCPUs (AMD EPYC).", "rev-vdW-DF2 single points on 6 structures in our DFT code, with a search for lower electronic states, 2 runs (122 atoms): 304 to 563 s each on 16 vCPUs (AMD EPYC).", "RPBE single points on 6 structures in our DFT code, with a search for lower electronic states, 2 runs (122 atoms): 378 to 446 s each on 16 vCPUs (Intel Xeon).", "HSE06-D3(BJ) single points on 6 structures in our DFT code, with a search for lower electronic states, 2 runs (122 atoms): 81 to 84 s each on one H100.", "ωB97M-V single points on 6 structures in our DFT code, with a search for lower electronic states, 2 runs (122 atoms): 144 to 200 s each on one H100.", "r²SCAN+rVV10 force constants by finite differences in our DFT code, 13 runs (117 to 122 atoms): 438 to 2,905 s each on 16 vCPUs (AMD EPYC, Intel Xeon).", "r²SCAN+rVV10 force constants by finite differences in our DFT code, 2 runs (5 atoms): 55 to 72 s each on 8 vCPUs (AMD EPYC)."]}